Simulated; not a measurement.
{"formula": "Mg2SnGeP4", "space_group": "I-4", "property": "electric field gradients and quadrupole couplings", "method": {"name": "r²SCAN", "program": "dft", "known_error": "In our tests on 74 crystals, 83 quadrupole couplings of various elements lay typically 10% from the measured ones, and within 25% four times in five, though small ones can be far off."}, "notes": ["The gradients are for atoms at rest. Vzz is the tensor's principal value of largest size. A coupling is the size of eQVzz/h, for the isotope's tabulated quadrupole moment Q (Stone, IAEA, INDC(NDS)-0833, 2021). A site's number counts its element's sites in the structure's order.", "Spin–orbit coupling is left out, which can move the gradients at and beside Sn. In our tests it moved some heavy elements' by next to nothing, and Bi's in Bi₂Se₃ by over half.", "The remaining notes are on the crystal's structure and ground state.", "The gap in r²SCAN is typically 20 to 30% too narrow, by our tests."], "caution": "Some of these results are doubtful; see the notes after them.", "structure": {"cell": {"a": 5.828, "c": 11.08}, "sites": [["Mg", "2a", 0, 0, 0], ["Mg", "2c", 0, 0.5, 0.25], ["Sn", "2b", 0, 0, 0.5], ["Ge", "2d", 0, 0.5, 0.75], ["P", "8g", 0.2329, 0.2652, 0.6309]], "relaxed_in": "r²SCAN", "starting_structure": "a calculated one from the Open Quantum Materials Database"}, "values": {"sites": {"Mg1": {"Vzz_1e21_V_per_m2": 0.24, "asymmetry": 0.0, "Vzz_axis": "along c", "isotope": "25Mg", "quadrupole_coupling_size_MHz": 1.15, "highest_NQR_line_MHz": 0.346}, "Mg2": {"Vzz_1e21_V_per_m2": 1.12, "asymmetry": 0.0, "Vzz_axis": "along c", "isotope": "25Mg", "quadrupole_coupling_size_MHz": 5.39, "highest_NQR_line_MHz": 1.62}, "Sn": {"Vzz_1e21_V_per_m2": -0.21, "asymmetry": 0.0}, "Ge": {"Vzz_1e21_V_per_m2": 0.5, "asymmetry": 0.0, "isotope": "73Ge", "quadrupole_coupling_size_MHz": 2.37, "highest_NQR_line_MHz": 0.396}, "P": {"Vzz_1e21_V_per_m2": -8.88, "asymmetry": 0.8}}}, "ground_state": {"method": "r²SCAN", "program": "dft", "energy_above_hull_meV_per_atom": 7, "magnetic_order": "none"}, "notes_on_the_results": {"notes": ["Where the asymmetry is near 1, Vzz's sign and axis say little."]}, "run_times": {"this_property": ["r²SCAN single point with electric field gradients (8 atoms, 200 k-points): 6 s on 4 vCPUs (AMD EPYC)."]}}